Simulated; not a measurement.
{"material": "amorphous Hf₀.₉Si₀.₁O₁.₄₅N₀.₃₆ on SiGe", "family": "amorphous insulators on silicon, germanium and other cubic channels", "design": {"channel": "SiGe", "host": "Hf", "guest": "Si", "share": 0.1, "nitrogen": 0.2}, "what": "one periodic stack of amorphous Hf₀.₉Si₀.₁O₁.₄₅N₀.₃₆ and SiGe(001), with two interfaces", "formula": "Hf38Ge44N18O73Si48", "method": "A stack is periodic, with two abrupt interfaces on SiGe(001), and has no native oxide, interlayer, hydrogen or fixed charge. The insulator has just enough extra anions to take the electrons of the faces' cut bonds. The channel is an unstrained, ordered cell of eight atoms, and not a random alloy. The insulator was melted and quenched between the faces by the learned potential PET-MAD, with every mass set to 25 u, under restraints that keep the channel whole, its back bonds free of anions, the anions apart and the film unpolarised. Then r²SCAN relaxed it for up to about eight steps at one k-point, with the channel's inner planes held, and lined up the two sides by the potentials at their atoms. The insulator's edges are medians over 6 cells of the glass alone, which PET-MAD quenched and r²SCAN relaxed. They are from PBE0 with 1/ε∞ of exact exchange, in one snapshot of PET-MAD's zero-point and 300 K vibrations. The channel's edges are HSE06's at r²SCAN's lattice, with the valence edge raised as spin–orbit coupling raises r²SCAN's. The code is our DFT code, but for the channel's lattice and spin–orbit shift and the glass's ε∞, which are VASP's.", "check_against_measurements": {"summary": "This method failed its check, against internal photoemission from one group on 12 channels and photoemission from seven groups on silicon. Between channels, a change in the insulator's conduction edge over the channel's valence edge was 0.68 eV off (root mean square), where 0.5 was allowed and predicting no change gives 0.70. A change of insulator was 0.69 eV off for electrons, against 0.64, and 0.87 for holes, against 0.92. Without silica, both were about twice as far off as predicting no change. Against internal photoemission, the conduction edges of insulators other than silica lay 0.5 eV too low on silicon, on average, and 0.5 eV too high on germanium. Barriers for holes were 0.7 eV too high on average, and Al₂O₃'s and HfO₂'s on silicon 0.9 to 2.3 eV too high. Nine of the alloy channels weren't compared, SiGe among them. The channel's gap, which the barrier for electrons subtracts, is unchecked, as are the density, the permittivity and the bonds.", "properties": {}}, "caveats": ["The potential feels no long-range field, and it sets where the ions near the interface end up, and so the interface's dipole. Melting eight pairs again in r²SCAN moved their mean barriers by up to 0.7 eV, and the standard errors leave that out.", "A stack has a gap if r²SCAN gives it over 0.3 eV at its one k-point. The others are averaged in, and the mean is unsound if they are the majority.", "By our own rule, a cell is partly crystallised if its cations' strongest Bragg peak is over half a perfect crystal's. Glassy ones have 0.15 to 0.4 of it, and some lie between.", "The hybrid's gaps of these glasses can miss those of real films by about 2 eV either way. Silica's is 9.9 eV against a measured 8.9 (Afanas'ev and Stesmans, 2000)."], "this_stack": {"electron_barrier_ev": 1.674, "hole_barrier_ev": 2.386, "r2scan_gap_at_one_k_point_ev": 0.348}, "mean_of_all_stacks": {"electron_barrier_ev": 1.6, "hole_barrier_ev": 2.46, "percent_with_a_gap": 90.0}, "partly_crystallised": false, "strongest_bragg_peak_of_the_cations": 0.219, "mean_atom_of_the_channel_faces": {"bonds_to_insulator_anions": 1.938, "bonds_to_insulator_cations": 0.0, "bonds_along_the_face": 0.0, "share_with_under_four_bonds": 0.062}, "largest_force_left_ev_angstrom": 0.426, "quench_ps": 14.1, "structure_from_learned_potential": {"lattice_angstrom": [[11.106, 0.0, 0.0], [0.0, 11.106, 0.0], [0.0, 0.0, 30.857]], "sites_fractional": [["Si", 0.9686, 0.981, 0.4568], ["Ge", 0.2738, 0.2504, 0.4431], ["Si", 0.9825, 0.4796, 0.4471], ["Ge", 0.2636, 0.7708, 0.455], ["Si", 0.4798, 0.974, 0.4387], ["Ge", 0.7789, 0.2619, 0.4498], ["Si", 0.4775, 0.4656, 0.4538], ["Ge", 0.7566, 0.7575, 0.4556], ["Si", 0.1236, 0.3715, 0.4047], ["Ge", 0.3807, 0.1171, 0.3958], ["Si", 0.1137, 0.8776, 0.41], ["Ge", 0.3764, 0.6169, 0.41], ["Si", 0.6247, 0.3738, 0.4075], ["Ge", 0.8852, 0.1183, 0.4045], ["Si", 0.6285, 0.8655, 0.4027], ["Ge", 0.8807, 0.6293, 0.4059], ["Si", 0.0047, 0.2474, 0.3598], ["Ge", 0.2374, 0.9944, 0.3595], ["Si", 0.0052, 0.7513, 0.3611], ["Ge", 0.2463, 0.5016, 0.3612], ["Si", 0.508, 0.2523, 0.3591], ["Ge", 0.7469, 0.0012, 0.3601], ["Si", 0.4998, 0.7422, 0.3613], ["Ge", 0.7475, 0.5031, 0.3619], ["Si", 0.1223, 0.125, 0.3149], ["Ge", 0.3778, 0.375, 0.3149], ["Si", 0.1223, 0.625, 0.3149], ["Ge", 0.3778, 0.875, 0.3149], ["Si", 0.6223, 0.125, 0.3149], ["Ge", 0.8778, 0.375, 0.3149], ["Si", 0.6223, 0.625, 0.3149], ["Ge", 0.8778, 0.875, 0.3149], ["Si", 0.0027, 0.0, 0.2699], ["Ge", 0.2472, 0.25, 0.2699], ["Si", 0.0027, 0.5, 0.2699], ["Ge", 0.2472, 0.75, 0.2699], ["Si", 0.5027, 0.0, 0.2699], ["Ge", 0.7472, 0.25, 0.2699], ["Si", 0.5027, 0.5, 0.2699], ["Ge", 0.7472, 0.75, 0.2699], ["Si", 0.1223, 0.375, 0.225], ["Ge", 0.3778, 0.125, 0.225], ["Si", 0.1223, 0.875, 0.225], ["Ge", 0.3778, 0.625, 0.225], ["Si", 0.6223, 0.375, 0.225], ["Ge", 0.8778, 0.125, 0.225], ["Si", 0.6223, 0.875, 0.225], ["Ge", 0.8778, 0.625, 0.225], ["Si", 0.0027, 0.25, 0.18], ["Ge", 0.2472, 0.0, 0.18], ["Si", 0.0027, 0.75, 0.18], ["Ge", 0.2472, 0.5, 0.18], ["Si", 0.5027, 0.25, 0.18], ["Ge", 0.7472, 0.0, 0.18], ["Si", 0.5027, 0.75, 0.18], ["Ge", 0.7472, 0.5, 0.18], ["Si", 0.1223, 0.125, 0.135], ["Ge", 0.3778, 0.375, 0.135], ["Si", 0.1223, 0.625, 0.135], ["Ge", 0.3778, 0.875, 0.135], ["Si", 0.6223, 0.125, 0.135], ["Ge", 0.8778, 0.375, 0.135], ["Si", 0.6223, 0.625, 0.135], ["Ge", 0.8778, 0.875, 0.135], ["Si", 0.0129, 0.9948, 0.0875], ["Ge", 0.2495, 0.2412, 0.0901], ["Si", 0.0065, 0.4992, 0.0906], ["Ge", 0.2509, 0.7468, 0.0869], ["Si", 0.5068, 0.0005, 0.0872], ["Ge", 0.7545, 0.2395, 0.0889], ["Si", 0.5079, 0.5034, 0.09], ["Ge", 0.7395, 0.7523, 0.0889], ["Si", 0.1263, 0.3683, 0.0467], ["Ge", 0.3756, 0.1188, 0.0425], ["Si", 0.1308, 0.8714, 0.0387], ["Ge", 0.3985, 0.6354, 0.0417], ["Si", 0.6309, 0.375, 0.0485], ["Ge", 0.8938, 0.1194, 0.0411], ["Si", 0.6262, 0.879, 0.038], ["Ge", 0.8761, 0.6255, 0.0495], ["Si", 0.9947, 0.2681, 0.9974], ["Ge", 0.2805, 0.9761, 0.988], ["Si", 0.9865, 0.748, 0.0023], ["Ge", 0.2889, 0.468, 0.0085], ["Si", 0.496, 0.2655, 0.0069], ["Ge", 0.7958, 0.9691, 0.9914], ["Si", 0.4925, 0.7794, 0.9883], ["Ge", 0.782, 0.4726, 0.0026], ["N", 0.211, 0.6063, 0.7929], ["O", 0.5843, 0.1866, 0.9761], ["Hf", 0.3728, 0.9433, 0.8957], ["O", 0.3757, 0.3597, 0.6277], ["Hf", 0.1968, 0.7954, 0.5732], ["Hf", 0.6774, 0.3492, 0.7284], ["O", 0.1142, 0.7622, 0.9229], ["O", 0.8906, 0.3627, 0.9829], ["N", 0.7657, 0.2888, 0.6048], ["O", 0.5067, 0.5166, 0.5016], ["Hf", 0.0915, 0.4571, 0.5474], ["Hf", 0.1456, 0.7767, 0.787], ["N", 0.6822, 0.1291, 0.7376], ["Hf", 0.3664, 0.6639, 0.8348], ["Hf", 0.9018, 0.5226, 0.7456], ["O", 0.1682, 0.9684, 0.7679], ["Hf", 0.0317, 0.2789, 0.6927], ["O", 0.3136, 0.0524, 0.8442], ["O", 0.0472, 0.4119, 0.8855], ["Hf", 0.3572, 0.9896, 0.7873], ["N", 0.2644, 0.5514, 0.875], ["Si", 0.3019, 0.2315, 0.6303], ["Hf", 0.5861, 0.1689, 0.5204], ["N", 0.7164, 0.5244, 0.7675], ["Si", 0.0766, 0.027, 0.7324], ["Si", 0.0997, 0.8447, 0.8814], ["O", 0.6218, 0.7891, 0.7791], ["N", 0.5226, 0.2922, 0.5616], ["O", 0.5823, 0.4916, 0.6978], ["Hf", 0.6681, 0.1539, 0.8017], ["Hf", 0.5109, 0.0805, 0.6978], ["O", 0.9824, 0.1904, 0.8639], ["O", 0.3451, 0.4232, 0.72], ["O", 0.6578, 0.7401, 0.6908], ["O", 0.3346, 0.8081, 0.7864], ["O", 0.0451, 0.5278, 0.4912], ["O", 0.1155, 0.627, 0.5741], ["Hf", 0.0081, 0.9846, 0.6258], ["Hf", 0.3113, 0.796, 0.6828], ["O", 0.5688, 0.7098, 0.9515], ["O", 0.0199, 0.1447, 0.5951], ["O", 0.4688, 0.802, 0.8613], ["Hf", 0.8007, 0.0405, 0.6988], ["N", 0.9425, 0.701, 0.7667], ["Hf", 0.3771, 0.3053, 0.7659], ["O", 0.2604, 0.4325, 0.5435], ["O", 0.6879, 0.8388, 0.5986], ["O", 0.5694, 0.268, 0.6822], ["O", 0.5142, 0.3052, 0.8941], ["O", 0.8755, 0.3876, 0.4594], ["N", 0.8463, 0.374, 0.6996], ["O", 0.5341, 0.0179, 0.8008], ["O", 0.0389, 0.9782, 0.889], ["O", 0.4137, 0.9295, 0.708], ["O", 0.3949, 0.3455, 0.463], ["Hf", 0.1366, 0.1334, 0.5418], ["Hf", 0.6604, 0.619, 0.9073], ["Hf", 0.4336, 0.4491, 0.557], ["O", 0.4725, 0.5628, 0.6036], ["O", 0.409, 0.3645, 0.9795], ["O", 0.9238, 0.1354, 0.6705], ["Hf", 0.9713, 0.7826, 0.71], ["O", 0.8374, 0.0205, 0.5896], ["Hf", 0.8886, 0.3564, 0.8508], ["N", 0.3924, 0.8705, 0.9635], ["O", 0.0091, 0.0505, 0.5], ["O", 0.2338, 0.8361, 0.8592], ["O", 0.0599, 0.2106, 0.9553], ["O", 0.5142, 0.5424, 0.8767], ["O", 0.0174, 0.2905, 0.5363], ["Hf", 0.0991, 0.5798, 0.9222], ["O", 0.2633, 0.294, 0.8911], ["O", 0.7893, 0.2935, 0.7969], ["Hf", 0.4227, 0.5111, 0.6616], ["O", 0.9417, 0.965, 0.7393], ["O", 0.8651, 0.8866, 0.6633], ["N", 0.7568, 0.2072, 0.5052], ["O", 0.6163, 0.0697, 0.5732], ["O", 0.2457, 0.495, 0.9541], ["Hf", 0.5931, 0.2252, 0.6183], ["O", 0.7786, 0.0364, 0.9367], ["Hf", 0.6257, 0.8672, 0.8347], ["N", 0.2536, 0.0424, 0.9341], ["Hf", 0.8827, 0.6569, 0.8352], ["O", 0.5231, 0.0553, 0.4787], ["N", 0.243, 0.5857, 0.6605], ["O", 0.8953, 0.8432, 0.9769], ["Si", 0.6996, 0.9806, 0.6046], ["N", 0.9664, 0.4752, 0.8072], ["O", 0.7409, 0.5707, 0.6124], ["Hf", 0.8672, 0.1965, 0.5615], ["O", 0.7497, 0.2074, 0.8744], ["O", 0.4168, 0.664, 0.7078], ["O", 0.0604, 0.7964, 0.6251], ["O", 0.7545, 0.4835, 0.8615], ["O", 0.2623, 0.1883, 0.583], ["O", 0.3172, 0.8146, 0.6194], ["Hf", 0.2171, 0.5537, 0.7271], ["N", 0.1525, 0.7468, 0.7176], ["Hf", 0.3726, 0.4195, 0.9094], ["Hf", 0.5863, 0.6503, 0.7403], ["O", 0.0042, 0.4496, 0.6133], ["O", 0.8675, 0.8797, 0.4644], ["O", 0.4811, 0.574, 0.7939], ["O", 0.1107, 0.9835, 0.6826], ["O", 0.0386, 0.6234, 0.9811], ["O", 0.3828, 0.8779, 0.4552], ["O", 0.2385, 0.3323, 0.8016], ["O", 0.1839, 0.2524, 0.6612], ["O", 0.1287, 0.961, 0.5719], ["Hf", 0.1486, 0.1632, 0.9026], ["N", 0.6555, 0.0417, 0.6532], ["O", 0.2383, 0.7695, 0.5114], ["O", 0.0724, 0.4494, 0.7188], ["O", 0.4094, 0.1368, 0.6461], ["N", 0.5512, 0.3114, 0.7882], ["O", 0.2319, 0.1749, 0.4899], ["Hf", 0.609, 0.1688, 0.9137], ["O", 0.3789, 0.1388, 0.7444], ["O", 0.5396, 0.0194, 0.8907], ["N", 0.7337, 0.7389, 0.8629], ["O", 0.071, 0.1712, 0.7401], ["O", 0.7325, 0.5169, 0.9514], ["O", 0.9496, 0.6163, 0.89], ["Hf", 0.7599, 0.7254, 0.6422], ["Hf", 0.1496, 0.4585, 0.8322], ["Hf", 0.0758, 0.6132, 0.6382], ["O", 0.7644, 0.0037, 0.8313], ["Hf", 0.8329, 0.4384, 0.6359], ["O", 0.0206, 0.7926, 0.8394], ["Hf", 0.87, 0.0566, 0.8802], ["Hf", 0.6119, 0.4633, 0.8197], ["N", 0.9134, 0.6318, 0.6758]]}, "structure_after_r2scan": {"lattice_angstrom": [[11.106, 0.0, 0.0], [0.0, 11.106, 0.0], [0.0, 0.0, 30.857]], "sites_fractional": [["Si", 0.9664, 0.9864, 0.4587], ["Ge", 0.273, 0.2525, 0.4438], ["Si", 0.9786, 0.4877, 0.4472], ["Ge", 0.2677, 0.7791, 0.4558], ["Si", 0.4847, 0.976, 0.4387], ["Ge", 0.7775, 0.2688, 0.451], ["Si", 0.4753, 0.4681, 0.4547], ["Ge", 0.7551, 0.7639, 0.468], ["Si", 0.1216, 0.375, 0.405], ["Ge", 0.3802, 0.1185, 0.3954], ["Si", 0.113, 0.8809, 0.4111], ["Ge", 0.3765, 0.6215, 0.4102], ["Si", 0.6236, 0.3771, 0.4075], ["Ge", 0.8805, 0.1212, 0.4052], ["Si", 0.6355, 0.8603, 0.4043], ["Ge", 0.8686, 0.6412, 0.4075], ["Si", 0.0038, 0.2476, 0.3607], ["Ge", 0.2366, 0.9936, 0.3599], ["Si", 0.003, 0.751, 0.3626], ["Ge", 0.2472, 0.5023, 0.3618], ["Si", 0.5085, 0.2534, 0.3595], ["Ge", 0.7456, 0.9994, 0.3608], ["Si", 0.5023, 0.7461, 0.3619], ["Ge", 0.75, 0.5045, 0.3624], ["Si", 0.1223, 0.125, 0.3149], ["Ge", 0.3778, 0.375, 0.3149], ["Si", 0.1223, 0.625, 0.3149], ["Ge", 0.3778, 0.875, 0.3149], ["Si", 0.6223, 0.125, 0.3149], ["Ge", 0.8778, 0.375, 0.3149], ["Si", 0.6223, 0.625, 0.3149], ["Ge", 0.8778, 0.875, 0.3149], ["Si", 0.0027, 0.0, 0.2699], ["Ge", 0.2472, 0.25, 0.2699], ["Si", 0.0027, 0.5, 0.2699], ["Ge", 0.2472, 0.75, 0.2699], ["Si", 0.5027, 0.0, 0.2699], ["Ge", 0.7472, 0.25, 0.2699], ["Si", 0.5027, 0.5, 0.2699], ["Ge", 0.7472, 0.75, 0.2699], ["Si", 0.1223, 0.375, 0.225], ["Ge", 0.3778, 0.125, 0.225], ["Si", 0.1223, 0.875, 0.225], ["Ge", 0.3778, 0.625, 0.225], ["Si", 0.6223, 0.375, 0.225], ["Ge", 0.8778, 0.125, 0.225], ["Si", 0.6223, 0.875, 0.225], ["Ge", 0.8778, 0.625, 0.225], ["Si", 0.0027, 0.25, 0.18], ["Ge", 0.2472, 0.0, 0.18], ["Si", 0.0027, 0.75, 0.18], ["Ge", 0.2472, 0.5, 0.18], ["Si", 0.5027, 0.25, 0.18], ["Ge", 0.7472, 0.0, 0.18], ["Si", 0.5027, 0.75, 0.18], ["Ge", 0.7472, 0.5, 0.18], ["Si", 0.1223, 0.125, 0.135], ["Ge", 0.3778, 0.375, 0.135], ["Si", 0.1223, 0.625, 0.135], ["Ge", 0.3778, 0.875, 0.135], ["Si", 0.6223, 0.125, 0.135], ["Ge", 0.8778, 0.375, 0.135], ["Si", 0.6223, 0.625, 0.135], ["Ge", 0.8778, 0.875, 0.135], ["Si", 0.0098, 0.9971, 0.0879], ["Ge", 0.2474, 0.2433, 0.0905], ["Si", 0.0045, 0.5004, 0.0914], ["Ge", 0.2479, 0.7497, 0.0879], ["Si", 0.5037, 0.0034, 0.0874], ["Ge", 0.7517, 0.2414, 0.0894], ["Si", 0.5056, 0.5055, 0.0905], ["Ge", 0.737, 0.7542, 0.0899], ["Si", 0.1241, 0.3712, 0.0469], ["Ge", 0.3707, 0.1213, 0.042], ["Si", 0.128, 0.8741, 0.0392], ["Ge", 0.3943, 0.639, 0.0427], ["Si", 0.6277, 0.3772, 0.0487], ["Ge", 0.8866, 0.1194, 0.0415], ["Si", 0.6205, 0.8785, 0.0388], ["Ge", 0.8728, 0.626, 0.0511], ["Si", 0.9868, 0.2724, 0.0004], ["Ge", 0.2727, 0.9801, 0.9877], ["Si", 0.9844, 0.7477, 0.0049], ["Ge", 0.2853, 0.4743, 0.0094], ["Si", 0.4903, 0.2701, 0.0077], ["Ge", 0.7883, 0.9647, 0.9936], ["Si", 0.4831, 0.7834, 0.9896], ["Ge", 0.7758, 0.4791, 0.004], ["N", 0.2003, 0.6112, 0.7956], ["O", 0.5699, 0.1943, 0.9733], ["Hf", 0.3612, 0.9496, 0.8946], ["O", 0.3631, 0.372, 0.6278], ["Hf", 0.1994, 0.8027, 0.5736], ["Hf", 0.6628, 0.3584, 0.7254], ["O", 0.108, 0.7703, 0.9233], ["O", 0.8851, 0.3688, 0.986], ["N", 0.7714, 0.296, 0.6055], ["O", 0.5033, 0.5191, 0.5025], ["Hf", 0.09, 0.4648, 0.5468], ["Hf", 0.1399, 0.7847, 0.7916], ["N", 0.6797, 0.1397, 0.7349], ["Hf", 0.3691, 0.6605, 0.8341], ["Hf", 0.8943, 0.5175, 0.7496], ["O", 0.1649, 0.9731, 0.7679], ["Hf", 0.0264, 0.2824, 0.693], ["O", 0.3201, 0.0551, 0.8418], ["O", 0.0505, 0.41, 0.8905], ["Hf", 0.3535, 0.9905, 0.7843], ["N", 0.2626, 0.5536, 0.8754], ["Si", 0.2956, 0.241, 0.6302], ["Hf", 0.582, 0.1785, 0.5199], ["N", 0.7078, 0.5175, 0.7689], ["Si", 0.0739, 0.0306, 0.732], ["Si", 0.0848, 0.8559, 0.8828], ["O", 0.6071, 0.7765, 0.7884], ["N", 0.5226, 0.3, 0.5635], ["O", 0.5702, 0.4989, 0.6979], ["Hf", 0.65, 0.1535, 0.7973], ["Hf", 0.5004, 0.0858, 0.6955], ["O", 0.9812, 0.1971, 0.8639], ["O", 0.333, 0.4326, 0.7199], ["O", 0.6653, 0.7458, 0.6983], ["O", 0.3294, 0.8087, 0.7891], ["O", 0.0426, 0.5364, 0.4909], ["O", 0.1192, 0.6337, 0.5735], ["Hf", 0.0062, 0.988, 0.6256], ["Hf", 0.3001, 0.802, 0.6841], ["O", 0.5578, 0.708, 0.9542], ["O", 0.0192, 0.1484, 0.5954], ["O", 0.4582, 0.8019, 0.8654], ["Hf", 0.7974, 0.0437, 0.6979], ["N", 0.9272, 0.6976, 0.7693], ["Hf", 0.3662, 0.3118, 0.7646], ["O", 0.2573, 0.4367, 0.5419], ["O", 0.6825, 0.8429, 0.5999], ["O", 0.5613, 0.2745, 0.6791], ["O", 0.522, 0.315, 0.8867], ["O", 0.8752, 0.393, 0.4601], ["N", 0.8392, 0.3786, 0.7006], ["O", 0.5313, 0.0111, 0.7978], ["O", 0.0254, 0.9868, 0.8939], ["O", 0.4058, 0.9349, 0.7098], ["O", 0.3953, 0.3464, 0.4632], ["Hf", 0.1361, 0.139, 0.5421], ["Hf", 0.6528, 0.6265, 0.9085], ["Hf", 0.4288, 0.4545, 0.5583], ["O", 0.4604, 0.5739, 0.6036], ["O", 0.4056, 0.3711, 0.9809], ["O", 0.9206, 0.1388, 0.6708], ["Hf", 0.9601, 0.7811, 0.7135], ["O", 0.8358, 0.0242, 0.5898], ["Hf", 0.8844, 0.3649, 0.8605], ["N", 0.3849, 0.8754, 0.9644], ["O", 0.0034, 0.0615, 0.5011], ["O", 0.2158, 0.8531, 0.8585], ["O", 0.0496, 0.2149, 0.9579], ["O", 0.509, 0.5482, 0.8769], ["O", 0.0179, 0.297, 0.537], ["Hf", 0.1037, 0.5889, 0.9233], ["O", 0.2672, 0.2959, 0.8961], ["O", 0.7574, 0.2975, 0.8138], ["Hf", 0.4113, 0.5222, 0.6616], ["O", 0.939, 0.9686, 0.7394], ["O", 0.8623, 0.8889, 0.664], ["N", 0.7528, 0.2183, 0.5066], ["O", 0.6174, 0.076, 0.5712], ["O", 0.2522, 0.5094, 0.9548], ["Hf", 0.6017, 0.2306, 0.6176], ["O", 0.768, 0.0239, 0.9393], ["Hf", 0.6155, 0.8748, 0.8411], ["N", 0.2435, 0.0486, 0.9341], ["Hf", 0.869, 0.6636, 0.8371], ["O", 0.5337, 0.0634, 0.476], ["N", 0.2336, 0.6002, 0.6634], ["O", 0.8894, 0.8401, 0.9806], ["Si", 0.6968, 0.985, 0.6036], ["N", 0.9564, 0.466, 0.81], ["O", 0.723, 0.5734, 0.6178], ["Hf", 0.8685, 0.2015, 0.5613], ["O", 0.7691, 0.2282, 0.8955], ["O", 0.4124, 0.6749, 0.7088], ["O", 0.0593, 0.8044, 0.6233], ["O", 0.7508, 0.5037, 0.8638], ["O", 0.2593, 0.1987, 0.5827], ["O", 0.3154, 0.8226, 0.621], ["Hf", 0.2049, 0.5612, 0.7295], ["N", 0.1415, 0.7542, 0.7215], ["Hf", 0.3724, 0.4282, 0.9095], ["Hf", 0.5787, 0.6499, 0.7439], ["O", 0.0006, 0.4597, 0.6118], ["O", 0.8687, 0.8836, 0.4688], ["O", 0.4725, 0.5576, 0.7945], ["O", 0.111, 0.9905, 0.6822], ["O", 0.0393, 0.6262, 0.9822], ["O", 0.3868, 0.8857, 0.4584], ["O", 0.2371, 0.338, 0.805], ["O", 0.1779, 0.2586, 0.6615], ["O", 0.1317, 0.9681, 0.5717], ["Hf", 0.1386, 0.1768, 0.9048], ["N", 0.6521, 0.0485, 0.652], ["O", 0.242, 0.7729, 0.512], ["O", 0.066, 0.4489, 0.7225], ["O", 0.3981, 0.1434, 0.6468], ["N", 0.5417, 0.3097, 0.7832], ["O", 0.236, 0.1737, 0.4903], ["Hf", 0.604, 0.1759, 0.9126], ["O", 0.3734, 0.1453, 0.7433], ["O", 0.5328, 0.0226, 0.8899], ["N", 0.7316, 0.7545, 0.8694], ["O", 0.067, 0.1752, 0.7403], ["O", 0.7323, 0.5274, 0.9526], ["O", 0.9625, 0.6142, 0.8855], ["Hf", 0.7504, 0.7303, 0.645], ["Hf", 0.1401, 0.4614, 0.8337], ["Hf", 0.0703, 0.623, 0.6367], ["O", 0.7468, 0.0249, 0.8377], ["Hf", 0.8317, 0.4493, 0.6371], ["O", 0.005, 0.8056, 0.8408], ["Hf", 0.8614, 0.0697, 0.8848], ["Hf", 0.6107, 0.4465, 0.823], ["N", 0.9095, 0.6358, 0.6743]]}, "definitions": "The barrier for holes is the channel's valence edge less the insulator's, and that for electrons is the insulator's conduction edge less the channel's. By our own rule, the glass's valence edge passes over one filled level for every 20 anions, which in oxides usually puts it 0.2 to 0.7 eV under the highest, and with nitrogen can put it further. Its conduction edge passes over up to as many empty levels that are spread over fewer than ten atoms.", "run_times": ["r²SCAN and HSE06 on the channel's crystal in our DFT code (8 atoms): 40 s on 16 vCPUs (AMD EPYC).", "melt, quench and vibrations of the glass with PET-MAD, 6 runs (107 atoms): 871 to 2,624 s each on 4 vCPUs (AMD EPYC, Intel Xeon).", "r²SCAN relaxation of the glass in our DFT code, 6 runs (107 atoms): 244 to 1,054 s each on 16 vCPUs (AMD EPYC, Intel Xeon).", "levels of the glass in our DFT code, once with HSE06 and twice with dielectric-dependent PBE0, 6 runs (107 atoms): 476 to 722 s each on 16 vCPUs (AMD EPYC, Intel Xeon).", "melt and quench of the insulator on the channel with PET-MAD, 10 runs (221 atoms): 523 to 1,622 s each on 16 vCPUs (AMD EPYC, Intel Xeon).", "r²SCAN relaxation of the stack in our DFT code, 10 runs (221 atoms): 189 to 489 s each on 16 vCPUs (AMD EPYC)."]}